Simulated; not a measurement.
{"formula": "Rh3Cu5", "space_group": "R-3m", "property": "relaxed structure and formation energy", "method": {"name": "r²SCAN", "program": "dft", "known_error": "On alloys and other crystals with few anions or none in our tests, it missed measured formation enthalpies by 0.05 eV per atom and volumes by 1.5% on average. Its competing phases and elements may have used any of our builds. Put on one zero, their energies agreed within 0.13 meV per atom in nine of ten, but about one magnetic run in fifty ended in another state."}, "notes": ["A learned potential took the relaxation's first steps, and DFT finished it. No distortion of lower symmetry was looked for, except any that an order of spins or orbitals brings, so the crystal may be unstable against one.", "The hull is built from a list of measured and predicted phases of these elements, in the same method. Most of those were relaxed by a learned potential and then loosely by DFT, which in a few left the potential's cell as it was.", "In our tests the cohesive energies of 22 transition metals missed by 0.4 eV per atom on average, and a compound carries its elements' errors in proportion.", "The states at the Fermi level are averaged over about 0.1 eV.", "A label such as Cu1 counts that element's sites, in the structure's order.", "The formation energy is relative to fcc Rh and fcc Cu.", "Our list of phases has no other structure of this formula, so none was compared."], "caution": "Some of these results are doubtful; see the notes after them.", "structure": {"cell": {"a": 5.234, "c": 12.689}, "sites": [["Rh", "9d", 0.5, 0, 0.5], ["Cu", "3a", 0, 0, 0], ["Cu", "3b", 0, 0, 0.5], ["Cu", "9e", 0.5, 0, 0]], "relaxed_in": "r²SCAN", "before_relaxation": {"source": "a calculated one from the Alexandria database", "space_group": "R-3m", "cell": {"a": 5.294, "c": 12.858}, "sites": [["Rh", "9d", 0.5, 0, 0.5], ["Cu", "3a", 0, 0, 0], ["Cu", "3b", 0, 0, 0.5], ["Cu", "9e", 0.5, 0, 0]]}}, "values": {"formation_energy_eV_per_atom": 0.051, "energy_above_hull_meV_per_atom": 51, "cohesive_energy_eV_per_atom": 4.42, "band_gap_eV": 0.0, "states_at_fermi_level_per_eV_per_atom": 0.84, "unenhanced_sommerfeld_coefficient_mJ_per_K2_per_mol_of_atoms": 1.98, "density_g_per_cm3": 10.37, "volume_Å3_per_atom": 12.55, "magnetic_order": "ferromagnetic", "kind_of_order_is_decided_in_this_method": false, "net_moment_μB_per_formula_unit": 0.99, "dimensions_of_bonding": 3, "is_polar": false, "nearest_neighbours_Å": {"Cu–Cu": 2.6, "Rh–Cu": 2.6}, "neighbours": {"Rh": "8 Cu (6 at 2.60 and 2 at 2.62 Å) and 4 Rh at 2.62 Å [cuboctahedron]", "Cu1": "6 Rh at 2.60 Å and 6 Cu at 2.62 Å [cuboctahedron]", "Cu2": "6 Cu at 2.60 Å and 6 Rh at 2.62 Å [cuboctahedron]", "Cu3": "4 Rh at 2.60 Å and 8 Cu (2 at 2.60 and 6 at 2.62 Å) [cuboctahedron]"}, "lowest_mixture_of_other_formulas": [{"formula": "Cu", "share_of_atoms": 0.625}, {"formula": "Rh", "share_of_atoms": 0.375}], "energy_above_that_mixture_meV_per_atom": 51}, "notes_on_the_results": {"notes": ["The relaxed crystal is itself among the listed phases, one from Alexandria.", "The magnetic order is undecided, since the lowest states are too close to rank with confidence. DFT often gives a metal weak moments that the real one lacks, so this one's may not be real."]}, "run_times": {"relaxation_and_ground_state": ["The learned potential PET-MAD, first guess at the structure, which DFT may not use (8 atoms): 10 s on 4 vCPUs (Intel Xeon).", "r²SCAN single point, 15 runs: from 7 s (8 atoms, 400 k-points, spin-polarised, light settings) to 6.6 min (16 atoms, 216 k-points, spin-polarised, light settings) on 4 vCPUs, summing to 13 min.", "r²SCAN relaxation (8 atoms, 7×7×7 k-mesh, spin-polarised, 5 steps): 12 s on 16 vCPUs (Intel Xeon Platinum 8259CL).", "r²SCAN relaxation (8 atoms, 1,024 k-points, 5 steps): 13 s on 4 vCPUs (AMD EPYC 9R45).", "r²SCAN single point, 2 runs (spin-polarised, light settings): 49 s (8 atoms, 7×7×7 k-mesh) and 3.4 min (16 atoms, 200 k-points) on 4 vCPUs.", "r²SCAN single point with band energies (8 atoms, 1,024 k-points, bands at 247 k-points, spin-polarised): 53 s on 4 vCPUs (Intel Xeon Platinum 8375C).", "Together these used 76 vCPU-minutes."]}}